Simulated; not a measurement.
{"formula": "InGa3As4", "space_group": "P-43m", "property": "core-level binding energy in X-ray photoemission", "of": {"line": "In 3d5/2"}, "method": {"name": "HSE06 without the valence electrons' spin–orbit coupling, with a core electron taken out of one atom in a supercell of 32 atoms, and the valence electrons relaxed (ΔSCF)", "program": "dft", "known_error": "In our tests without moments, this calculation in HSE06 put 15 measured lines of elements past Ti too low by 0.4 to 2.8 eV, so only differences between one element's crystals should be set against measurements."}, "notes": ["The hole leaves the supercell charged. The DFT code adds 0.19 eV for its periodic images, with the electrons' permittivity of 12.0 that it gives in r²SCAN.", "Counted from the valence band's top, an energy tells as much of that top as of the atom's charge, and a spectrum that is counted from the Fermi level would lie higher.", "The energies are the calculation's own, with no measured line to set their scale. In the supercell, the DFT code's search for a lower state of the electrons was off. Satellites, vibrations and surfaces are left out."], "caution": "The crystal's structure or ground state is in some doubt; see the notes after the results.", "structure": {"cell": {"a": 5.757}, "sites": [["In", "1a", 0, 0, 0], ["Ga", "3c", 0, 0.5, 0.5], ["As", "4e", 0.2596, 0.2596, 0.2596]], "relaxed_in": "r²SCAN+rVV10", "starting_structure": "an ordered model of a disordered alloy, made by putting other elements into a structure from the Materials Project or the Crystallography Open Database and relaxing it with the learned potential PET-OMat"}, "values": {"binding_energy_from_the_valence_band_top_eV": 441.24, "counted_from": "the valence band's top"}, "ground_state": {"method": "r²SCAN+rVV10", "program": "dft", "energy_above_hull_meV_per_atom": 20, "magnetic_order": "none"}, "notes_on_the_results": {"notes": ["The same calculation in plain r²SCAN gives 443.80 eV. Part of that difference is the core's own, and alike in all of the element's crystals.", "The remaining notes are on the crystal's structure and ground state.", "At its size, the gap in r²SCAN+rVV10 is typically 20 to 40% too narrow, by our tests, and can be under half the real one."]}, "run_times": {"this_property": ["HSE06 single point (8 atoms, 108 k-points): 24 s on 16 vCPUs (AMD EPYC).", "r²SCAN DFPT permittivity and Born charges with their ground state (8 atoms, 256 k-points, further k-points of its own for the field's response): 20 s on 16 vCPUs (AMD EPYC).", "pydefect, image-charge correction: 3 s on 4 vCPUs (AMD EPYC).", "HSE06 ΔSCF core-level binding energy from a ground state and a spin-polarised core-hole run (32 atoms, 3×3×3 k-mesh): 11 min on 16 vCPUs (AMD EPYC).", "r²SCAN+rVV10 single point (8 atoms, 108 k-points): 6 s on 4 vCPUs (AMD EPYC).", "r²SCAN single point (8 atoms, 108 k-points): 7 s on 4 vCPUs (AMD EPYC).", "r²SCAN ΔSCF core-level binding energy from a ground state and a spin-polarised core-hole run (32 atoms, 3×3×3 k-mesh): 42 s on 16 vCPUs (AMD EPYC).", "Together these used 3.3 vCPU-hours."]}}